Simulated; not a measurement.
{"subject": "A step of wet etching: the Si–N bond of SiF₂–NH in the ring SiF₂NH(SiH₂NH), attacked in water by HF with H₃O⁺, with 3 further water molecules", "context": "The cluster is a free molecule that stands for one site of silicon nitride, with no lattice to hold it. The etchant is met in acidified HF. Clusters and etchants are crossed systematically, so this needn't be a workable etch, and one step's rate isn't a film's etch rate.", "cluster_smiles": "F[Si:1]1(F)N[SiH2][NH:2]1", "etchant_smiles": "[FH:3].[OH3+]", "numbered_atoms": "1 is the centre, 2 leaves it, and 3 or an atom like it attacks. Protons on N, O, S and halogens are free to move, so the names are of the starting forms.", "total_charge": 1, "method": {"search": "A learned potential (OrbMol-v2), with a correction for the solvent that we fitted to DFT, searched at random for the complexes, intermediates and saddles, with protons passing directly or by way of the other molecules. It kept only paths on which the named etchant breaks the named bond, though a water may bind the centre too, and which leave the cluster's other bonds whole. So an attack by another of the molecules, on another bond or on a capping group may be faster. Most of that search ran on a quicker network that we taught to copy the potential, which then refined the lowest. All structures are closed shells, so no path by way of radicals, or of the solid's own electrons and holes, was searched.", "structures_and_vibrations": "B3LYP-D4 in PySCF, in a C-PCM continuum of water with SMD's radii (but at least 2 Å for metals), then converged the lowest candidates, followed each saddle downhill to both its ends by relaxations in short steps, and gave the vibrations, by differences of its forces. Its basis is def2-SVP on H to F, and def2-TZVP on heavier atoms without the main groups' f functions, with diffuse functions on N, chalcogens and halogens. Every structure, vibration and energy here is from DFT or beyond. ", "energies": "Final energies are single points by PySCF, in the def2-TZVPD basis with density fitting, in SMD's continuum of water at 25 °C, with SMD18's radii for Br and I and at least 2 Å for each metal. Elements past Kr have def2's scalar-relativistic core potentials, and there is no other relativity, no spin–orbit coupling and no counterpoise correction. The second continuum is C-PCM, with 1.2 times the van der Waals radii (1.32 Å for H, and at least 2.4 Å for metals) and no surface tensions. The values in a vacuum are on the same structures. There most ions with two or more negative charges don't bind their last electrons, which only the basis holds in. CCSD(T) is a composite estimate of its basis limit in a vacuum, with ωB97M-V's solvation energy added: Hartree–Fock in quadruple zeta, MP2's correlation extrapolated from triple and quadruple zeta (both by PySCF), and Psi4's DLPNO-CCSD(T) less its local MP2 in triple zeta, with its normal cut-offs, but for a tight one on pairs and looser ones on triples. The bases are jun-cc-pV(n+d)Z for H, B to F and Al to Cl, cc-pwCVnZ for the d block, and aug-cc-pwCVnZ less its highest diffuse shell for the heavier p block, with core potentials from Cu on. The d block's outer cores and the heavier p block's d shells are correlated, and other cores are frozen. On 14 small reactions of ours, the local approximation was 0.014 eV (0.6% of their mean size) from canonical CCSD(T) on average, and at most 0.04 eV (3%), and bound every complex a little too weakly.", "charges_and_bond_orders": "Charges, Wiberg's bond orders (both in intrinsic atomic orbitals) and frontier levels are ωB97M-V's in SMD. Atoms are numbered by their lines in that point's own structure, and angles are in degrees.", "free_energies": "A free energy adds to each method's energy the zero-point and thermal terms of a rigid rotor and harmonic oscillator, with Grimme's free-rotor entropy for soft modes, at 1 mol/L. Each state is the lowest arrangement that was found for it, with no symmetry number or entropy of conformers, so values are for one bond. Changes of conformer and of hydrogen bonds, the moves of protons away from an intermediate's centre or within the reactants' and products' complexes, and a metal's uptake of water are all taken to be fast.", "barriers_and_rates": "The barrier is the largest rise in free energy along the path, from the separate reactants, their complex, or any intermediate that is reached before that rise's top. B3LYP-D4, with estimated thermal terms, judges which minima off the path are so reached. But where such a minimum seemed deep enough to raise the barrier, and its way in lay within about 30 kJ/mol of that top, ωB97M-V at 25 °C settles it for all methods. Every method's barrier is along the path that is lowest by ωB97M-V, which needn't be its own lowest. Rates are Eyring's, with no tunnelling or recrossing. The continuum is that of pure water at 25 °C at every temperature, which is a rough stand-in for a hot or concentrated bath, and its own entropy is counted in the energy. Bringing molecules together costs a gas's entropy here, so a barrier from the separate reactants probably grows too fast with temperature, by roughly 15 kJ/mol in 100 K, and these rates give no reliable activation energy."}, "known_errors": "These calculations missed their check against measurements, in every method. On 31 measured rates of molecules in water, ωB97M-V's barriers are 13 kJ/mol (17%) off on average, which is over a hundredfold in rate. It orders 49 of 53 clearly different pairs of molecules' rates rightly, but its differences are about as far off as the measured ones are large. Against 19 etch rates of Si, Ge and their compounds, each taken as one site's barrier, it's 27 kJ/mol (30%) off, and orders only 16 of 21 clear pairs rightly, so it doesn't predict selectivities. Its 22 activation energies are 30 kJ/mol (51%) too low on average. No molecule tested an oxidation, fluoride's attack on Si, or any bond of Si or Ge but Si–O, and nothing tested HfO₂, ZrO₂, a low-k film or any III–V compound but AlN. For Si–N bonds, ωB97M-V's barriers are 38 kJ/mol (40%) too low on average against six etch rates of silicon nitride, and they wrongly make it faster than silica in dilute HF. In our own tests, three new searches in place of the one, with an earlier and less thorough way of following them up, moved 102 barriers by 4 kJ/mol (6%) on average, 13 of them by over 10, and by at most 26. Converging and vibrating the structures again in a triple-zeta basis on every atom moved 21 smaller cases' barriers by 1.2 kJ/mol (1.4%) on average, and by at most 4. The forces leave out the grid's response. Adding it, on a finer grid, moved 34 structures' free energies by 0.3 kJ/mol on average (0.4% of a typical barrier), and by at most 3.", "separate_reactants": {"about": "The zero of every level is the cluster alone at 1 mol/L, and the etchant together with its waters at 1 mol/L, each in the continuum. That leaves out the coming together of HF and H₃O⁺ from a dilute bath, whose free energy is +21 kJ/mol by ωB97M-V at 1 mol/L, from three waters round each.", "cluster": {"centre": "Si2", "centre's_charge": 1.96, "centre's_neighbours": [{"atoms": "Si2–N6", "group": "NH(Si), which leaves", "length_ang": 1.693, "bond_order": 0.81, "charge": -1.22, "hydrogen_bonds_accepted": 0}, {"atoms": "Si2–F1", "group": "F", "length_ang": 1.607, "bond_order": 0.64, "charge": -0.57, "hydrogen_bonds_accepted": 0, "angle_from_the_leaving_atom": 117}, {"atoms": "Si2–F3", "group": "F", "length_ang": 1.607, "bond_order": 0.64, "charge": -0.57, "hydrogen_bonds_accepted": 0, "angle_from_the_leaving_atom": 117}, {"atoms": "Si2–N4", "group": "NH(Si)", "length_ang": 1.693, "bond_order": 0.81, "charge": -1.22, "hydrogen_bonds_accepted": 0, "angle_from_the_leaving_atom": 89}], "highest_filled_eV": -9.941, "lowest_empty_eV": 0.866}, "etchant_with_its_waters": {"molecules": "HF + H₃O⁺ + 3 H₂O", "highest_filled_eV": -12.274, "imaginary_modes_counted_as_real_per_cm": ["30i"]}}, "mechanism": "associative: the centre takes a new group, and the bond breaks afterwards", "lowest_path_found": [{"point": "the reactants' complex", "molecules": "Si₂H₅N₂F₂⁺ + HF + 4 H₂O", "free_energy_at_25_C_kJ_per_mol": {"ωB97M-V": 27.2, "PBE0-D3(BJ)": 25.9, "r²SCAN-D4": 29.5, "LC-ωPBE-D3(BJ)": 29.8, "CCSD(T)": 25.6, "ωB97M-V in C-PCM": 20.1}, "energy_without_thermal_terms_by_ωB97M-V_kJ_per_mol": -34.8, "centre": "Si2", "centre's_charge": 2.01, "centre's_neighbours": [{"atoms": "Si2–N6", "group": "NH₂(Si), which leaves", "length_ang": 1.785, "bond_order": 0.62, "charge": -1.0, "hydrogen_bonds_accepted": 0}, {"atoms": "Si2–F1", "group": "F", "length_ang": 1.585, "bond_order": 0.68, "charge": -0.55, "hydrogen_bonds_accepted": 0, "angle_from_the_leaving_atom": 112}, {"atoms": "Si2–F3", "group": "F", "length_ang": 1.585, "bond_order": 0.68, "charge": -0.55, "hydrogen_bonds_accepted": 0, "angle_from_the_leaving_atom": 112}, {"atoms": "Si2–N4", "group": "NH(Si)", "length_ang": 1.676, "bond_order": 0.87, "charge": -1.19, "hydrogen_bonds_accepted": 0, "angle_from_the_leaving_atom": 89}]}, {"point": "saddle 1", "what": "Between the two ends of its descents, Si2–F7 forms and H25 moves from F7 to O11.", "unstable_mode_per_cm": "136i", "that_mode_mostly_changes": ["Si2–F7", "O11–H25", "F7–H25"], "free_energy_at_25_C_kJ_per_mol": {"ωB97M-V": 25.0, "PBE0-D3(BJ)": 28.9, "r²SCAN-D4": 25.2, "LC-ωPBE-D3(BJ)": 30.1, "CCSD(T)": 27.2, "ωB97M-V in C-PCM": 23.9}, "energy_without_thermal_terms_by_ωB97M-V_kJ_per_mol": -33.1, "note": "By ωB97M-V, with the thermal terms, it lies under a neighbouring minimum, and so is no barrier from that side.", "centre": "Si2", "centre's_charge": 1.98, "centre's_neighbours": [{"atoms": "Si2–N6", "group": "NH(Si), which leaves", "length_ang": 1.701, "bond_order": 0.81, "charge": -1.2, "hydrogen_bonds_accepted": 0}, {"atoms": "Si2–F1", "group": "F", "length_ang": 1.588, "bond_order": 0.67, "charge": -0.55, "hydrogen_bonds_accepted": 0, "angle_from_the_leaving_atom": 111}, {"atoms": "Si2–F3", "group": "F", "length_ang": 1.589, "bond_order": 0.67, "charge": -0.56, "hydrogen_bonds_accepted": 0, "angle_from_the_leaving_atom": 112}, {"atoms": "Si2–N4", "group": "NH₂(Si)", "length_ang": 1.8, "bond_order": 0.62, "charge": -0.99, "hydrogen_bonds_accepted": 0, "angle_from_the_leaving_atom": 87}, {"atoms": "Si2–F7", "group": "F", "length_ang": 2.458, "bond_order": 0.13, "charge": -0.56, "hydrogen_bonds_accepted": 2, "angle_from_the_leaving_atom": 166}], "other_changing_bonds": [{"atoms": "F7–H25", "length_ang": 1.138, "bond_order": 0.41}, {"atoms": "O11–H25", "length_ang": 1.209, "bond_order": 0.41}]}, {"point": "intermediate 1", "what": "an adduct", "molecules": "Si₂H₅N₂F₃ + H₃O⁺ + 3 H₂O", "free_energy_at_25_C_kJ_per_mol": {"ωB97M-V": -86.1, "PBE0-D3(BJ)": -75.5, "r²SCAN-D4": -82.1, "LC-ωPBE-D3(BJ)": -80.7, "CCSD(T)": -85.5, "ωB97M-V in C-PCM": -80.1}, "energy_without_thermal_terms_by_ωB97M-V_kJ_per_mol": -163.8, "note": "It's the same molecule as intermediate 2, but for its conformer and any protons away from the centre, with a like group named as the one that leaves. So no saddle need be crossed between them.", "centre": "Si2", "centre's_charge": 1.96, "centre's_neighbours": [{"atoms": "Si2–N6", "group": "NH(Si), which leaves", "length_ang": 1.71, "bond_order": 0.79, "charge": -1.18, "hydrogen_bonds_accepted": 0}, {"atoms": "Si2–F1", "group": "F", "length_ang": 1.64, "bond_order": 0.57, "charge": -0.58, "hydrogen_bonds_accepted": 1, "angle_from_the_leaving_atom": 120}, {"atoms": "Si2–F3", "group": "F", "length_ang": 1.681, "bond_order": 0.53, "charge": -0.6, "hydrogen_bonds_accepted": 1, "angle_from_the_leaving_atom": 96}, {"atoms": "Si2–N4", "group": "NH₂(Si)", "length_ang": 2.003, "bond_order": 0.42, "charge": -0.96, "hydrogen_bonds_accepted": 0, "angle_from_the_leaving_atom": 80}, {"atoms": "Si2–F7", "group": "F", "length_ang": 1.623, "bond_order": 0.61, "charge": -0.59, "hydrogen_bonds_accepted": 0, "angle_from_the_leaving_atom": 127}]}, {"point": "intermediate 2", "what": "an adduct", "molecules": "Si₂H₅N₂F₃ + H₃O⁺ + 3 H₂O", "free_energy_at_25_C_kJ_per_mol": {"ωB97M-V": -84.5, "PBE0-D3(BJ)": -73.9, "r²SCAN-D4": -80.4, "LC-ωPBE-D3(BJ)": -79.2, "CCSD(T)": -83.5, "ωB97M-V in C-PCM": -78.1}, "energy_without_thermal_terms_by_ωB97M-V_kJ_per_mol": -164.2, "note": "It's the same molecule as intermediate 1, but for its conformer and any protons away from the centre, with a like group named as the one that leaves. So no saddle need be crossed between them.", "centre": "Si2", "centre's_charge": 1.96, "centre's_neighbours": [{"atoms": "Si2–N6", "group": "NH₂(Si), which leaves", "length_ang": 1.998, "bond_order": 0.42, "charge": -0.96, "hydrogen_bonds_accepted": 0}, {"atoms": "Si2–F1", "group": "F", "length_ang": 1.64, "bond_order": 0.57, "charge": -0.58, "hydrogen_bonds_accepted": 1, "angle_from_the_leaving_atom": 89}, {"atoms": "Si2–F3", "group": "F", "length_ang": 1.623, "bond_order": 0.61, "charge": -0.59, "hydrogen_bonds_accepted": 0, "angle_from_the_leaving_atom": 91}, {"atoms": "Si2–N4", "group": "NH(Si)", "length_ang": 1.709, "bond_order": 0.79, "charge": -1.18, "hydrogen_bonds_accepted": 0, "angle_from_the_leaving_atom": 80}, {"atoms": "Si2–F7", "group": "F", "length_ang": 1.682, "bond_order": 0.53, "charge": -0.6, "hydrogen_bonds_accepted": 1, "angle_from_the_leaving_atom": 175}]}, {"point": "saddle 2", "what": "Between the two ends of its descents, Si2–N6 breaks.", "unstable_mode_per_cm": "161i", "that_mode_mostly_changes": ["Si2–N6"], "free_energy_at_25_C_kJ_per_mol": {"ωB97M-V": -85.4, "PBE0-D3(BJ)": -75.4, "r²SCAN-D4": -82.4, "LC-ωPBE-D3(BJ)": -77.0, "CCSD(T)": -88.4, "ωB97M-V in C-PCM": -79.6}, "energy_without_thermal_terms_by_ωB97M-V_kJ_per_mol": -147.2, "note": "By ωB97M-V, with the thermal terms, it lies under a neighbouring minimum, and so is no barrier from that side.", "centre": "Si2", "centre's_charge": 2.02, "centre's_neighbours": [{"atoms": "Si2–N6", "group": "NH₂(Si), which leaves", "length_ang": 2.51, "bond_order": 0.17, "charge": -1.0, "hydrogen_bonds_accepted": 0}, {"atoms": "Si2–F1", "group": "F", "length_ang": 1.611, "bond_order": 0.62, "charge": -0.56, "hydrogen_bonds_accepted": 1, "angle_from_the_leaving_atom": 83}, {"atoms": "Si2–F3", "group": "F", "length_ang": 1.616, "bond_order": 0.62, "charge": -0.59, "hydrogen_bonds_accepted": 0, "angle_from_the_leaving_atom": 176}, {"atoms": "Si2–N4", "group": "NH(Si)", "length_ang": 1.682, "bond_order": 0.86, "charge": -1.21, "hydrogen_bonds_accepted": 0, "angle_from_the_leaving_atom": 72}, {"atoms": "Si2–F7", "group": "F", "length_ang": 1.611, "bond_order": 0.62, "charge": -0.56, "hydrogen_bonds_accepted": 1, "angle_from_the_leaving_atom": 83}], "other_imaginary_modes_counted_as_real_per_cm": ["127i"]}, {"point": "the products' complex", "molecules": "Si₂H₇N₂OF₃ + H₃O⁺ + 2 H₂O", "free_energy_at_25_C_kJ_per_mol": {"ωB97M-V": -143.4, "PBE0-D3(BJ)": -132.4, "r²SCAN-D4": -144.2, "LC-ωPBE-D3(BJ)": -138.8, "CCSD(T)": -143.4, "ωB97M-V in C-PCM": -141.9}, "energy_without_thermal_terms_by_ωB97M-V_kJ_per_mol": -227.8, "centre": "Si2", "centre's_charge": 1.97, "centre's_neighbours": [{"atoms": "Si2–N6", "group": "NH₃(Si), which leaves", "length_ang": 3.666, "bond_order": 0, "charge": -0.78, "hydrogen_bonds_accepted": 0}, {"atoms": "Si2–F1", "group": "F", "length_ang": 1.724, "bond_order": 0.47, "charge": -0.64, "hydrogen_bonds_accepted": 0}, {"atoms": "Si2–F3", "group": "F", "length_ang": 1.635, "bond_order": 0.6, "charge": -0.6, "hydrogen_bonds_accepted": 0}, {"atoms": "Si2–N4", "group": "NH(Si)", "length_ang": 1.732, "bond_order": 0.73, "charge": -1.19, "hydrogen_bonds_accepted": 0}, {"atoms": "Si2–F7", "group": "F", "length_ang": 1.711, "bond_order": 0.48, "charge": -0.62, "hydrogen_bonds_accepted": 1}, {"atoms": "Si2–O11", "group": "OH", "length_ang": 1.691, "bond_order": 0.65, "charge": -0.86, "hydrogen_bonds_accepted": 1}]}], "barrier": {"at_25_C_kJ_per_mol": {"ωB97M-V": 27.2, "PBE0-D3(BJ)": 28.9, "r²SCAN-D4": 29.5, "LC-ωPBE-D3(BJ)": 30.1, "CCSD(T)": 27.2, "ωB97M-V in C-PCM": 23.9}, "range_over_the_methods_kJ_per_mol": 6.2, "that_range_as_percent_of_ωB97M-V's_barrier": 23, "by_ωB97M-V_it_runs": "from the separate reactants to the reactants' complex", "its_parts_by_ωB97M-V_kJ_per_mol": {"energy_in_a_vacuum": -98.2, "the_continuum": 63.4, "zero_point_energy": 12.8, "thermal_enthalpy": 3.8, "minus_T_times_entropy": 45.4}, "the_same_rise_by_the_structures'_B3LYP-D4_kJ_per_mol": 23.2}, "rates": [{"celsius": 25, "barrier_by_ωB97M-V_kJ_per_mol": 27.2, "log10_of_the_rate_per_second_with_1_mol_per_L_of_etchant_with_its_parts_together": {"ωB97M-V": 8.0, "PBE0-D3(BJ)": 7.7, "r²SCAN-D4": 7.6, "LC-ωPBE-D3(BJ)": 7.5, "CCSD(T)": 8.0, "ωB97M-V in C-PCM": 8.6}}, {"celsius": 80, "barrier_by_ωB97M-V_kJ_per_mol": 36.4, "log10_of_the_rate_per_second_with_1_mol_per_L_of_etchant_with_its_parts_together": {"ωB97M-V": 7.5, "PBE0-D3(BJ)": 7.2, "r²SCAN-D4": 7.1, "LC-ωPBE-D3(BJ)": 7.0, "CCSD(T)": 7.5, "ωB97M-V in C-PCM": 7.9}}], "another_path": {"mechanism": "associative: the centre takes a new group, and the bond breaks afterwards", "points": ["the reactants' complex", {"point": "saddle 3", "what": "Between the two ends of its descents, Si2–F7 forms, H24 moves from O11 to O8 and H25 moves from F7 to O11.", "unstable_mode_per_cm": "176i", "that_mode_mostly_changes": ["Si2–F7", "F7–H25", "O11–H25"], "free_energy_at_25_C_kJ_per_mol": {"ωB97M-V": 29.5, "PBE0-D3(BJ)": 34.1, "r²SCAN-D4": 29.1, "LC-ωPBE-D3(BJ)": 36.1, "CCSD(T)": 33.2, "ωB97M-V in C-PCM": 25.2}, "energy_without_thermal_terms_by_ωB97M-V_kJ_per_mol": -33.8, "centre": "Si2", "centre's_charge": 1.98, "centre's_neighbours": [{"atoms": "Si2–N6", "group": "NH₂(Si), which leaves", "length_ang": 1.808, "bond_order": 0.61, "charge": -0.97, "hydrogen_bonds_accepted": 0}, {"atoms": "Si2–F1", "group": "F", "length_ang": 1.589, "bond_order": 0.67, "charge": -0.55, "hydrogen_bonds_accepted": 0, "angle_from_the_leaving_atom": 119}, {"atoms": "Si2–F3", "group": "F", "length_ang": 1.588, "bond_order": 0.67, "charge": -0.55, "hydrogen_bonds_accepted": 0, "angle_from_the_leaving_atom": 117}, {"atoms": "Si2–N4", "group": "NH(Si)", "length_ang": 1.702, "bond_order": 0.81, "charge": -1.2, "hydrogen_bonds_accepted": 0, "angle_from_the_leaving_atom": 87}, {"atoms": "Si2–F7", "group": "F", "length_ang": 2.434, "bond_order": 0.14, "charge": -0.58, "hydrogen_bonds_accepted": 2, "angle_from_the_leaving_atom": 78}], "other_changing_bonds": [{"atoms": "F7–H25", "length_ang": 1.154, "bond_order": 0.4}, {"atoms": "O11–H25", "length_ang": 1.195, "bond_order": 0.43}]}, "intermediate 2", "saddle 2", "the products' complex"], "barrier_at_25_C_kJ_per_mol": {"ωB97M-V": 29.5, "PBE0-D3(BJ)": 34.1, "r²SCAN-D4": 29.5, "LC-ωPBE-D3(BJ)": 36.1, "CCSD(T)": 33.2, "ωB97M-V in C-PCM": 25.2}}, "net_reaction": {"about": "That bond's reaction with the neutral reagent, between separate molecules in the continuum with no explicit water, each at 1 mol/L but for water, which is pure. Against eight measured equilibria, ωB97M-V's net reactions are 28 kJ/mol (109%) too favourable for the four in which HF replaces a borate's OH, and 6 (47%) off on average for the rest. Against the NBS tables (Wagman et al., J. Phys. Chem. Ref. Data 11, Suppl. 2, 1982), ωB97M-V in SMD hydrates a lone HF 14 kJ/mol (43%) too weakly, and a water 4 kJ/mol (16%) too strongly, which by itself makes the side with HF too high.", "smiles": "F + F[Si]1(F)N[SiH2]N1 >> N[SiH2]N[Si](F)(F)F", "free_energy_at_25_C_kJ_per_mol": {"ωB97M-V": -123.0, "PBE0-D3(BJ)": -118.3, "r²SCAN-D4": -130.4, "LC-ωPBE-D3(BJ)": -117.3, "CCSD(T)": -124.0, "ωB97M-V in C-PCM": -122.6}, "energy_without_thermal_terms_by_ωB97M-V_kJ_per_mol": -158.9}, "other_saddles_or_held_points": {"about": "These are the structures' own B3LYP-D4 energies, with no thermal terms, above the reactants' complex. None is on the paths above.", "list": [{"between": ["the products' complex", "an adduct"], "is_a_saddle": true, "energy_kJ_per_mol": -133.1, "changing_bonds_ang": ["Si–N 2.82"]}, {"between": ["an adduct", "an adduct"], "is_a_saddle": true, "energy_kJ_per_mol": -69.1, "changing_bonds_ang": ["O–H 1.25", "O–H 1.16"]}, {"between": ["an adduct", "an adduct"], "is_a_saddle": true, "energy_kJ_per_mol": -65.8, "changing_bonds_ang": ["Si–F 2.73", "F–H 1.04", "O–H 1.36"]}, {"between": ["an adduct", "an adduct"], "is_a_saddle": true, "energy_kJ_per_mol": -62.6, "changing_bonds_ang": ["N–H 1.34", "F–H 1.06", "F–H 1.59", "O–H 1.32", "O–H 1.19"]}, {"between": ["the reactants' complex", "an adduct"], "is_a_saddle": true, "energy_kJ_per_mol": 7.3, "changing_bonds_ang": ["Si–O 2.46", "F–H 1.00", "O–H 1.44"]}, {"between": ["the reactants' complex", "an adduct"], "is_a_saddle": false, "energy_kJ_per_mol": 10.3, "changing_bonds_ang": ["Si–O 3.37"]}]}, "starts_in_the_search": 7455, "doubts": ["Some of these results are doubtful; see the notes after them."], "series": ["SiF₂ in a ring of NH and SiH₂, in which what changes is the ring's size", "SiF₂–NH in the ring SiF₂NH(SiH₂NH) with each etchant"], "structures_ang": {"the separate cluster": ["F 0.616 1.987 1.460", "Si 0.339 1.139 0.123", "F 0.647 2.247 -0.998", "N 1.138 -0.347 -0.027", "Si -0.368 -1.236 -0.133", "N -1.144 0.328 0.023", "H 2.111 -0.633 -0.057", "H -0.621 -2.175 0.982", "H -0.601 -1.925 -1.422", "H -2.117 0.614 0.051"], "the reactants' complex": ["F 2.989 0.029 -0.136", "Si 1.921 -0.809 -0.953", "F 1.896 -2.230 -0.251", "N 1.947 -0.736 -2.627", "Si 0.397 0.036 -2.818", "N 0.315 -0.029 -0.971", "F 1.070 0.712 2.682", "O -1.756 -1.163 0.450", "O -2.703 1.333 0.800", "O -0.048 2.157 0.671", "O 0.025 -1.449 2.451", "H 2.631 -1.032 -3.321", "H -0.673 -0.784 -3.405", "H 0.414 1.432 -3.279", "H 0.246 0.899 -0.463", "H 0.413 1.800 1.462", "H -2.252 -0.315 0.609", "H -0.482 -0.591 -0.558", "H -2.404 -1.827 0.166", "H -0.653 -1.427 1.722", "H -3.093 1.543 1.662", "H -1.813 1.756 0.809", "H 0.307 3.047 0.523", "H 0.642 -0.213 2.571", "H 0.662 -2.138 2.204"], "saddle 1": ["F 0.843 -2.098 -1.455", "Si -0.317 -1.013 -1.471", "F -1.705 -1.717 -1.148", "N -0.004 0.583 -0.700", "Si -0.091 1.403 -2.350", "N -0.365 -0.187 -2.957", "F -0.101 -1.656 0.892", "O 2.440 0.882 0.516", "O -2.061 1.526 1.080", "O 2.440 -1.517 1.815", "O -1.812 -0.822 2.264", "H 0.940 0.679 -0.211", "H -1.220 2.347 -2.390", "H 1.200 2.035 -2.673", "H -1.978 0.105 1.922", "H -2.915 1.705 0.653", "H -1.851 2.328 1.586", "H -0.506 -0.524 -3.906", "H 3.146 0.937 -0.146", "H -0.723 0.910 -0.012", "H 1.522 -1.697 1.512", "H 2.979 -2.220 1.422", "H 2.580 0.018 0.981", "H -1.525 -0.738 3.189", "H -0.915 -1.269 1.587"], "intermediate 1": ["F -0.916 -0.681 2.221", "Si 0.070 -1.600 1.287", "F -1.227 -2.354 0.528", "N 1.652 -0.639 2.051", "Si 1.953 0.138 0.422", "N 0.757 -0.959 -0.141", "F 0.511 -2.962 2.052", "O -1.181 1.316 -1.519", "O -2.217 -1.015 -1.758", "O 1.447 1.133 -1.963", "O -1.489 1.895 0.964", "H 1.462 -0.008 2.835", "H 3.342 -0.075 -0.018", "H 1.622 1.558 0.618", "H 1.867 1.990 -2.143", "H -1.592 0.377 -1.635", "H -2.010 -1.549 -0.964", "H 0.379 -1.068 -1.077", "H -1.294 1.565 -0.527", "H 2.384 -1.283 2.369", "H -3.185 -0.980 -1.804", "H 1.660 0.579 -2.733", "H -0.197 1.265 -1.726", "H -2.368 2.264 1.147", "H -1.428 1.091 1.513"], "intermediate 2": ["F -0.043 -2.154 -1.373", "Si -0.841 -0.762 -1.711", "F -1.828 -0.934 -2.988", "N -0.824 0.542 -0.606", "Si -1.837 0.021 0.678", "N -2.306 -1.325 -0.475", "F 0.421 -0.190 -2.667", "O 2.426 1.263 -1.310", "O 1.574 -1.834 1.062", "O 1.935 0.707 1.140", "O -0.397 1.783 1.907", "H -0.180 1.327 -0.635", "H -1.265 -0.676 1.842", "H -3.011 0.845 1.013", "H -3.235 -1.229 -0.899", "H 1.783 0.795 -1.880", "H 2.113 0.988 0.163", "H -2.250 -2.282 -0.113", "H 2.343 2.201 -1.544", "H 1.150 -2.106 0.228", "H 2.415 -2.318 1.093", "H 1.087 1.145 1.453", "H 1.786 -0.312 1.126", "H -0.500 2.708 1.626", "H -0.517 1.795 2.871"], "saddle 2": ["F 2.438 0.704 0.181", "Si 1.945 1.055 -1.312", "F 3.140 2.044 -1.764", "N 1.914 -0.132 -2.504", "Si 0.686 -1.324 -2.216", "N 0.124 -0.577 -0.745", "F 0.744 2.121 -1.188", "O 0.998 -0.068 2.572", "O -1.713 2.213 0.368", "O -2.506 -1.850 1.127", "O -1.496 0.320 2.096", "H 2.570 -0.100 -3.285", "H 1.237 -2.677 -1.987", "H -0.350 -1.351 -3.271", "H -0.807 -0.158 -0.732", "H 1.317 0.436 3.337", "H -0.497 0.181 2.283", "H 1.546 0.226 1.822", "H 0.268 -1.068 0.138", "H -2.474 2.098 -0.223", "H -0.934 2.220 -0.218", "H -1.866 -2.360 0.604", "H -2.815 -2.463 1.814", "H -1.876 -0.547 1.715", "H -1.591 1.057 1.390"], "the products' complex": ["F -1.506 0.451 2.139", "Si -1.221 -1.019 1.284", "F -2.371 -1.758 2.180", "N -1.603 -0.208 -0.198", "Si -1.927 1.449 -0.387", "N -0.459 2.403 0.212", "F -0.928 -2.489 0.457", "O 2.204 -1.068 0.061", "O 1.092 -2.882 -1.340", "O 1.874 1.263 -1.070", "O 0.358 -1.080 1.887", "H -1.520 -0.752 -1.056", "H -2.007 1.798 -1.818", "H -3.039 2.016 0.391", "H -0.528 3.413 0.024", "H 1.846 -1.785 -0.592", "H 0.850 -2.619 -2.242", "H 0.424 2.065 -0.235", "H 2.115 -0.166 -0.396", "H -0.338 2.296 1.228", "H 1.535 -1.071 0.831", "H 1.667 1.159 -2.014", "H 2.669 1.823 -1.046", "H 0.558 -0.378 2.527", "H 0.256 -2.860 -0.826"], "saddle 3": ["F 2.928 -1.244 0.514", "Si 2.228 -0.021 -0.219", "F 2.571 1.330 0.542", "N 2.693 0.043 -1.855", "Si 1.140 -0.194 -2.565", "N 0.534 -0.220 -0.821", "F 0.979 -0.267 1.855", "O -1.451 1.608 -0.010", "O -3.097 -0.471 0.375", "O -0.864 -2.044 0.862", "O -0.268 1.669 2.305", "H 3.609 0.152 -2.283", "H 0.546 0.943 -3.287", "H 0.882 -1.491 -3.213", "H 0.044 -1.076 -0.481", "H -0.265 -1.616 1.507", "H -0.905 1.529 3.026", "H -2.176 0.926 0.060", "H -1.806 2.361 -0.505", "H -2.381 -1.125 0.554", "H -3.560 -0.810 -0.406", "H -0.126 0.563 -0.573", "H -0.818 -2.996 1.037", "H -0.804 1.777 1.455", "H 0.369 0.675 2.125"]}, "notes_on_the_results": {"doubts": ["For saddle 2: a further imaginary mode of 127i cm⁻¹ remained, though it was pushed along that mode and relaxed again.", "The highest point of the climb is the reactants' complex, and no saddle, so the barrier is only a rough one."]}, "run_times": ["search by a learned potential (OrbMol-v2) plus a model of solvation (25 atoms): 640 s on 32 vCPUs (Intel Xeon).", "convergence of saddles, with the descents to their ends, by B3LYP-D4 in C-PCM water, in PySCF, 10 runs (25 atoms): 237 to 734 s each on 8 vCPUs (AMD EPYC, Intel Xeon).", "relaxation of the lowest candidates by B3LYP-D4 in C-PCM water, in PySCF, 4 runs (25 atoms): 157 to 410 s each on 8 vCPUs (AMD EPYC, Intel Xeon).", "vibrations by B3LYP-D4 in C-PCM water, in PySCF, 7 runs (25 atoms): 728 to 878 s each on 16 vCPUs (AMD EPYC, Intel Xeon).", "def2-TZVPD single points in PySCF, in four functionals in SMD water, and in ωB97M-V also in C-PCM and a vacuum, 17 runs (2 to 25 atoms): 11 to 1,363 s each on 4 vCPUs (AMD EPYC, Intel Xeon).", "search by a learned potential (OrbMol-v2) plus a model of solvation, 2 runs (2 to 10 atoms): 11 to 167 s each on 4 vCPUs (AMD EPYC).", "relaxation of the lowest candidates by B3LYP-D4 in C-PCM water, in PySCF, 4 runs (2 to 15 atoms): 12 to 225 s each on 4 vCPUs (AMD EPYC, Intel Xeon).", "vibrations by B3LYP-D4 in C-PCM water, in PySCF, 4 runs (2 to 15 atoms): 7 to 311 s each on 4 vCPUs (AMD EPYC, Intel Xeon).", "search by a learned potential (OrbMol-v2) plus a model of solvation, 2 runs (12 to 15 atoms): 93 to 392 s each on 16 vCPUs (AMD EPYC)."]}